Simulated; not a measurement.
{"series": "Adatoms on bare InAs(110)", "what_changes": "the adatom", "about": "These values are gathered from the members' own records, and the series may have further members that aren't given here. A pair of members is compared in the methods that have both. The methods disagree on it if two put it in opposite orders, each by more than any stated margin, and it's otherwise too close to tell if one is within that margin. Signs are counted likewise. A percentage is null where the mean size is within the margin. Agreement between methods doesn't show that they're right.", "quantities": [{"quantity": "barrier for hopping, in the easiest direction, in eV"}, {"quantity": "barrier for hopping, in any other direction, in eV"}, {"quantity": "adsorption energy, in eV", "methods_and_checks": ["Plane-wave PAW in the DFT code. Sites and paths were searched on a learned potential that was corrected to each member's first method, and were converged in every semilocal one, while any hybrid's values are single points. An adsorption energy is from the clean slab and the free atom, and is negative where the atom binds. Against 26 measured adsorption energies of metal atoms, nearly all on metals, r²SCAN+rVV10's median error is 26% (0.53 eV; always guessing the measured median gives 15%), and it binds too strongly in 21. That misses our mark of 10%."], "members": [{"member": "H", "note": "Its own record lists a doubt.", "r²SCAN+rVV10": -1.808, "rev-vdW-DF2": -1.908, "PBEsol": -1.808, "HSE06+D3(BJ)": -1.715}, {"member": "B", "note": "Its own record lists a doubt, and the adatom is only metastable on the surface. A rearranged structure has an adsorption energy of -4.09 eV in r²SCAN+rVV10.", "r²SCAN+rVV10": -2.795, "rev-vdW-DF2": -2.924, "PBEsol": -3.385, "HSE06+D3(BJ)": -2.747}, {"member": "C", "note": "Its own record lists a doubt, and the adatom is only metastable on the surface. A rearranged structure has an adsorption energy of -4.18 eV in r²SCAN+rVV10.", "r²SCAN+rVV10": -3.518, "rev-vdW-DF2": -3.894, "PBEsol": -4.239, "HSE06+D3(BJ)": -3.476}, {"member": "N", "note": "Its own record lists a doubt, and the adatom is only metastable on the surface. A rearranged structure has an adsorption energy of -2.78 eV in r²SCAN+rVV10.", "r²SCAN+rVV10": -2.353, "rev-vdW-DF2": -2.779, "PBEsol": -3.063, "HSE06+D3(BJ)": -2.281}, {"member": "O", "note": "Its own record lists a doubt.", "r²SCAN+rVV10": -4.094, "rev-vdW-DF2": -4.403, "PBEsol": -4.689, "HSE06+D3(BJ)": -3.844}, {"member": "F", "note": "Its own record lists a doubt.", "r²SCAN+rVV10": -3.438, "rev-vdW-DF2": -3.618, "PBEsol": -3.664, "HSE06+D3(BJ)": -3.201}, {"member": "Na", "note": "Its own record lists a doubt.", "r²SCAN+rVV10": -1.696, "rev-vdW-DF2": -1.469, "PBEsol": -1.526, "HSE06+D3(BJ)": -1.682}, {"member": "Mg", "note": "Its own record lists a doubt, and the adatom is only metastable on the surface. A rearranged structure has an adsorption energy of -1.96 eV in r²SCAN+rVV10.", "r²SCAN+rVV10": -1.674, "rev-vdW-DF2": -1.349, "PBEsol": -1.567, "HSE06+D3(BJ)": -1.62}, {"member": "Al", "note": "Its own record lists a doubt, and the adatom is only metastable on the surface. A rearranged structure has an adsorption energy of -3.22 eV in r²SCAN+rVV10.", "r²SCAN+rVV10": -2.358, "rev-vdW-DF2": -2.271, "PBEsol": -2.627, "HSE06+D3(BJ)": -2.357}, {"member": "Si", "note": "Its own record lists a doubt, and the adatom is only metastable on the surface. A rearranged structure has an adsorption energy of -3.70 eV in r²SCAN+rVV10.", "r²SCAN+rVV10": -2.814, "rev-vdW-DF2": -2.901, "PBEsol": -3.242, "HSE06+D3(BJ)": -2.977}, {"member": "P", "note": "Its own record lists a doubt, and the adatom is only metastable on the surface.", "r²SCAN+rVV10": -2.208, "rev-vdW-DF2": -2.344, "PBEsol": -2.542, "HSE06+D3(BJ)": -2.258}, {"member": "S", "note": "Its own record lists a doubt.", "r²SCAN+rVV10": -3.122, "rev-vdW-DF2": -3.185, "PBEsol": -3.424, "HSE06+D3(BJ)": -3.141}, {"member": "Cl", "note": "Its own record lists a doubt.", "r²SCAN+rVV10": -2.484, "rev-vdW-DF2": -2.572, "PBEsol": -2.585, "HSE06+D3(BJ)": -2.244}, {"member": "Ti", "note": "Its own record lists a doubt, and the adatom is only metastable on the surface. A rearranged structure has an adsorption energy of -3.97 eV in r²SCAN+rVV10.", "r²SCAN+rVV10": -3.468, "rev-vdW-DF2": -4.008, "PBEsol": -4.221, "HSE06+D3(BJ)": -3.388}, {"member": "V", "note": "Its own record lists a doubt, and the adatom is only metastable on the surface. A rearranged structure has an adsorption energy of -3.53 eV in r²SCAN+rVV10.", "r²SCAN+rVV10": -3.067, "rev-vdW-DF2": -3.185, "PBEsol": -3.474, "HSE06+D3(BJ)": -2.876}, {"member": "Cr", "note": "Its own record lists a doubt, and the adatom is only metastable on the surface. A rearranged structure has an adsorption energy of -2.37 eV in r²SCAN+rVV10.", "r²SCAN+rVV10": -2.194, "rev-vdW-DF2": -2.336, "PBEsol": -2.582, "HSE06+D3(BJ)": -2.09}, {"member": "Mn", "note": "Its own record lists a doubt, and the adatom is only metastable on the surface. A rearranged structure has an adsorption energy of -2.79 eV in r²SCAN+rVV10.", "r²SCAN+rVV10": -2.363, "rev-vdW-DF2": -2.244, "PBEsol": -2.659, "HSE06+D3(BJ)": -2.077}, {"member": "Fe", "note": "Its own record lists a doubt, and the adatom is only metastable on the surface. A rearranged structure has an adsorption energy of -3.38 eV in r²SCAN+rVV10.", "r²SCAN+rVV10": -2.598, "rev-vdW-DF2": -2.669, "PBEsol": -3.108, "HSE06+D3(BJ)": -2.039}, {"member": "Co", "note": "Its own record lists a doubt, and the adatom is only metastable on the surface. A rearranged structure has an adsorption energy of -3.21 eV in r²SCAN+rVV10.", "r²SCAN+rVV10": -2.693, "PBEsol": -3.556, "HSE06+D3(BJ)": -1.987}, {"member": "Cu", "note": "Its own record lists a doubt, and the adatom is only metastable on the surface. A rearranged structure has an adsorption energy of -2.72 eV in r²SCAN+rVV10.", "r²SCAN+rVV10": -2.499, "rev-vdW-DF2": -2.162, "PBEsol": -2.58, "HSE06+D3(BJ)": -2.102}, {"member": "Zn", "r²SCAN+rVV10": -0.991, "rev-vdW-DF2": -0.659, "PBEsol": -0.918, "HSE06+D3(BJ)": -0.95}, {"member": "Ga", "r²SCAN+rVV10": -2.023, "rev-vdW-DF2": -1.948, "PBEsol": -2.247, "HSE06+D3(BJ)": -2.005}, {"member": "Ge", "r²SCAN+rVV10": -2.539, "rev-vdW-DF2": -2.626, "PBEsol": -2.916, "HSE06+D3(BJ)": -2.584}, {"member": "As", "note": "Its own record lists a doubt.", "r²SCAN+rVV10": -1.947, "rev-vdW-DF2": -2.059, "PBEsol": -2.212, "HSE06+D3(BJ)": -1.969}, {"member": "Zr", "note": "Its own record lists a doubt, and the adatom is only metastable on the surface. A rearranged structure has an adsorption energy of -5.22 eV in r²SCAN+rVV10.", "r²SCAN+rVV10": -4.88, "rev-vdW-DF2": -5.496, "PBEsol": -5.702, "HSE06+D3(BJ)": -5.101}, {"member": "Nb", "note": "Its own record lists a doubt, and the adatom is only metastable on the surface. A rearranged structure has an adsorption energy of -4.57 eV in r²SCAN+rVV10.", "r²SCAN+rVV10": -3.641, "PBEsol": -4.778, "HSE06+D3(BJ)": -3.673}, {"member": "Mo", "note": "Its own record lists a doubt, and the adatom is only metastable on the surface. A rearranged structure has an adsorption energy of -3.18 eV in r²SCAN+rVV10.", "r²SCAN+rVV10": -2.481, "PBEsol": -3.362, "HSE06+D3(BJ)": -2.604}, {"member": "Ru", "note": "Its own record lists a doubt, and the adatom is only metastable on the surface. A rearranged structure has an adsorption energy of -4.09 eV in r²SCAN+rVV10.", "r²SCAN+rVV10": -3.074, "rev-vdW-DF2": -3.673, "PBEsol": -4.008, "HSE06+D3(BJ)": -2.746}, {"member": "Rh", "note": "Its own record lists a doubt, and the adatom is only metastable on the surface. A rearranged structure has an adsorption energy of -4.41 eV in r²SCAN+rVV10.", "r²SCAN+rVV10": -4.136, "rev-vdW-DF2": -4.545, "PBEsol": -5.165, "HSE06+D3(BJ)": -3.755}, {"member": "Pd", "note": "Its own record lists a doubt, and the adatom is only metastable on the surface. A rearranged structure has an adsorption energy of -3.98 eV in r²SCAN+rVV10.", "r²SCAN+rVV10": -3.697, "rev-vdW-DF2": -3.366, "PBEsol": -3.917, "HSE06+D3(BJ)": -3.202}, {"member": "Ag", "note": "Its own record lists a doubt.", "r²SCAN+rVV10": -1.89, "rev-vdW-DF2": -1.661, "PBEsol": -1.914, "HSE06+D3(BJ)": -1.735}, {"member": "In", "r²SCAN+rVV10": -2.036, "rev-vdW-DF2": -1.913, "PBEsol": -2.116, "HSE06+D3(BJ)": -2.052}, {"member": "Sn", "note": "Its own record lists a doubt, and the adatom is only metastable on the surface. A rearranged structure has an adsorption energy of -2.93 eV in r²SCAN+rVV10.", "r²SCAN+rVV10": -2.517, "rev-vdW-DF2": -2.578, "PBEsol": -2.745, "HSE06+D3(BJ)": -2.597}, {"member": "Sb", "note": "Its own record lists a doubt.", "r²SCAN+rVV10": -1.86, "rev-vdW-DF2": -2.046, "PBEsol": -2.122, "HSE06+D3(BJ)": -1.989}, {"member": "Ta", "note": "Its own record lists a doubt, and the adatom is only metastable on the surface.", "rev-vdW-DF2": -5.253}, {"member": "Re", "note": "Its own record lists a doubt, and the adatom is only metastable on the surface.", "rev-vdW-DF2": -2.63}, {"member": "Os", "note": "Its own record lists a doubt, and the adatom is only metastable on the surface. A rearranged structure has an adsorption energy of -5.04 eV in r²SCAN+rVV10.", "r²SCAN+rVV10": -3.414, "rev-vdW-DF2": -4.052, "PBEsol": -4.467, "HSE06+D3(BJ)": -3.014}, {"member": "Ir", "note": "Its own record lists a doubt, and the adatom is only metastable on the surface. A rearranged structure has an adsorption energy of -5.70 eV in r²SCAN+rVV10.", "r²SCAN+rVV10": -4.914, "rev-vdW-DF2": -5.284, "PBEsol": -5.989, "HSE06+D3(BJ)": -4.641}, {"member": "Pt", "note": "Its own record lists a doubt, and the adatom is only metastable on the surface. A rearranged structure has an adsorption energy of -5.21 eV in r²SCAN+rVV10.", "r²SCAN+rVV10": -4.932, "rev-vdW-DF2": -4.925, "PBEsol": -5.425, "HSE06+D3(BJ)": -4.628}, {"member": "Au", "note": "Its own record lists a doubt, and the adatom is only metastable on the surface.", "r²SCAN+rVV10": -2.488, "rev-vdW-DF2": -2.271, "PBEsol": -2.535, "HSE06+D3(BJ)": -2.265}, {"member": "Pb", "r²SCAN+rVV10": -2.43, "rev-vdW-DF2": -2.538, "PBEsol": -2.658, "HSE06+D3(BJ)": -2.566}, {"member": "Bi", "r²SCAN+rVV10": -1.729, "rev-vdW-DF2": -2.0, "PBEsol": -2.04, "HSE06+D3(BJ)": -1.943}], "agreement": {"margin": 0.02, "all methods": {"on_each_member's_sign": {"agree": 40, "disagree": 0}, "on_each_pair's_order": {"agree": 665, "disagree": 95, "too_close_to_tell": 20}}, "PBEsol against r²SCAN+rVV10": {"on_each_member's_sign": {"agree": 40, "disagree": 0}, "on_each_pair's_order": {"agree": 717, "disagree": 42, "too_close_to_tell": 21}, "mean_difference": -0.423, "mean_absolute_difference_as_percent_of_the_mean_size": 15.9, "mean_absolute_difference_in_changes_between_members_as_percent_of_their_mean_size": 39.1}, "HSE06+D3(BJ) against r²SCAN+rVV10": {"on_each_member's_sign": {"agree": 40, "disagree": 0}, "on_each_pair's_order": {"agree": 699, "disagree": 48, "too_close_to_tell": 33}, "mean_difference": 0.119, "mean_absolute_difference_as_percent_of_the_mean_size": 6.5, "mean_absolute_difference_in_changes_between_members_as_percent_of_their_mean_size": 23.6}, "rev-vdW-DF2 against r²SCAN+rVV10": {"on_each_member's_sign": {"agree": 37, "disagree": 0}, "on_each_pair's_order": {"agree": 607, "disagree": 42, "too_close_to_tell": 17}, "mean_difference": -0.103, "mean_absolute_difference_as_percent_of_the_mean_size": 8.5, "mean_absolute_difference_in_changes_between_members_as_percent_of_their_mean_size": 29.3}}}]}